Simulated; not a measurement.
{"formula": "LiCuO", "space_group": "I4/mmm", "property": "point defect", "of": {"defect": "O vacancy"}, "method": {"name": "r²SCAN supercell at one k-point, searched from several starting structures in PBEsol, corrected for its size, and set against HSE06's band edges", "program": "VASP 6.6.1, with our DFT code for the band edges and the permittivity, and pydefect 0.10.1 for the correction", "known_error": "Seven anion vacancies' levels were 0.6 eV from measured ones on average; formation energies were 0.5 eV off for Schottky and Frenkel pairs, nearly all in halides, and a like calculation of neutral oxygen vacancies was 0.8 eV off."}, "notes": ["Charges from +2 to −2 were calculated, in a supercell of 96 atoms whose images lie 11.4 Å apart. There, at one mean-value k-point, away from Γ, VASP relaxed nine defect structures with PBEsol, and then, with r²SCAN, the best at each charge that the defect held. A relaxation stops, often at its first step in the second functional, once it is predicted to gain under 4 meV more in the first or 8 meV in the second, and that gain is counted. One that runs out of steps may have up to 50 meV left. The size correction (after Kumagai and Oba) uses a static permittivity of 6.4 to 8.6 by axis.", "O₂ is taken as no richer than at 1000 K and 1 bar, and all else is at 0 K.", "The remaining notes are on the crystal's structure and ground state.", "r²SCAN puts Cu's and Ag's filled d levels too high, so such a compound's gap is typically 0.8 to 1.5 eV too narrow, and can close."], "caution": "Some of these results are doubtful; see the notes after them.", "structure": {"cell": {"a": 8.394, "c": 3.824}, "sites": [["Li", "8i", 0.3518, 0, 0], ["Cu", "8h", 0.3412, 0.3412, 0], ["O", "8j", 0.1904, 0.5, 0]], "relaxed_in": "r²SCAN", "starting_structure": "a measured one from the Crystallography Open Database"}, "values": {"host_band_gap_eV": 2.29, "stable_charges": [0], "transition_levels": [], "formation_energy_with_fermi_level_at_valence_band_top_eV": {"0": 2.56, "-1": 5.23}, "formation_energy_with_fermi_level_in_mid_gap_eV": 2.56, "growth_for_these_energies": {"favours_the_defect": "most", "chemical_potentials_from_elements_at_0_K_eV": {"O": -1.87}, "in_equilibrium_with": ["elemental Cu", "solid Li₂O from the Materials Project"]}, "opposite_growth": {"chemical_potentials_from_elements_at_0_K_eV": {"O": -1.57}, "in_equilibrium_with": ["solid Li₂CuO₂ from the Materials Project", "solid LiCu₂O₂ from the Materials Project"], "adds_to_formation_energy_eV": 0.3}}, "ground_state": {"method": "r²SCAN", "program": "our DFT code", "energy_above_hull_meV_per_atom": 0, "magnetic_order": "none"}, "notes_on_the_results": {"notes": ["Aligned by the mean electrostatic potential, HSE06's valence-band top lies 0.66 eV below r²SCAN's, and its conduction-band bottom 0.11 eV above r²SCAN's, whose gap is 1.52 eV with the supercell's settings. Unless it is said below, a deep level stays put while those edges move, so its depth changes by that edge's shift.", "The defect is neutral at every Fermi level, with no level in the gap. No negative state was found to be stable in the gap (though the crossing (0/−1) lies only 0.38 eV inside the conduction band).", "At a charge of 0, its 2 nearest Cu (at first 1.84 Å away) move about 0.1 Å inwards, and its 4 nearest Li (at first 1.94 to 2.03 Å away) move about 0.1 Å outwards.", "At a charge of −1, where it isn't stable, the last carriers may be the band's own, which only so small a cell holds near the defect."]}, "run_times": {"this_property": ["Our DFT code, r²SCAN single point (12 atoms, 81 k-points): 9 s on 4 vCPUs (AMD EPYC).", "Our DFT code, HSE06 single point with band energies (12 atoms, 192 k-points, bands at 2 k-points): 51 s on 16 vCPUs (AMD EPYC).", "Our DFT code, r²SCAN single point with band energies (12 atoms, 192 k-points, bands at 4 k-points): 8 s on 4 vCPUs (AMD EPYC).", "Our DFT code, r²SCAN DFPT Γ-point phonons, permittivity and Born charges with their ground state (12 atoms, 160 k-points, further k-points of its own for the field's response): 24 s on 16 vCPUs (AMD EPYC).", "pydefect, finite-size charge corrections, 8 runs: 2 to 3 s each on 4 vCPUs, summing to 18 s.", "Its runs, timed or not, include those on the perfect crystal, and any on an element, but not those behind its hull of competing phases."]}}